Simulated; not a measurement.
{"material": "amorphous Hf₀.₉In₀.₁O₁.₉₅ on Si", "family": "amorphous insulators on silicon, germanium and other cubic channels", "design": {"channel": "Si", "host": "Hf", "guest": "In", "share": 0.1, "nitrogen": 0}, "what": "one cell of amorphous Hf₀.₉In₀.₁O₁.₉₅", "formula": "Hf32In4O70", "method": "Quenched from the melt with the learned potential PET-MAD, which also gave the vibrations, and relaxed with its cell in r²SCAN (our DFT code). The gap with vibrations is from one snapshot, so its difference from the gap at rest is noisy. A gap is at Γ. It passes over one filled level for every 20 anions, and up to as many empty ones that are spread over fewer than ten atoms. The optical permittivity is from r²SCAN in VASP.", "check_against_measurements": {"summary": "This method failed its check, against internal photoemission from one group on 12 channels and photoemission from seven groups on silicon. Between channels, a change in the insulator's conduction edge over the channel's valence edge was 0.68 eV off (root mean square), where 0.5 was allowed and predicting no change gives 0.70. A change of insulator was 0.69 eV off for electrons, against 0.64, and 0.87 for holes, against 0.92. Without silica, both were about twice as far off as predicting no change. Against internal photoemission, the conduction edges of insulators other than silica lay 0.5 eV too low on silicon, on average, and 0.5 eV too high on germanium. Barriers for holes were 0.7 eV too high on average, and Al₂O₃'s and HfO₂'s on silicon 0.9 to 2.3 eV too high. Nine of the alloy channels weren't compared, SiGe among them. The channel's gap, which the barrier for electrons subtracts, is unchecked, as are the density, the permittivity and the bonds.", "properties": {}}, "caveats": ["By our own rule, a cell is partly crystallised if its cations' strongest Bragg peak is over half a perfect crystal's. Glassy ones have 0.15 to 0.4 of it, and some lie between.", "The hybrid's gaps of these glasses can miss those of real films by about 2 eV either way. Silica's is 9.9 eV against a measured 8.9 (Afanas'ev and Stesmans, 2000)."], "quench_ps": 13.8, "partly_crystallised": false, "density_g_cm3": 8.741, "optical_permittivity_zz": 4.006, "gap_ev": {"r2scan": 4.155, "hse06": 5.226, "dielectric_dependent_pbe0": 5.974, "dielectric_dependent_pbe0_with_vibrations": 5.826}, "cations": {"Hf": {"anions_around": 6.656, "median_bond_angstrom": 2.107}, "In": {"anions_around": 5.25, "median_bond_angstrom": 2.152}}, "largest_force_left_ev_angstrom": 0.017, "structure_from_learned_potential": {"lattice_angstrom": [[11.19, 0.0, 0.0], [0.0, 11.19, 0.0], [0.0, 0.0, 11.19]], "sites_fractional": [["Hf", 0.8781, 0.9141, 0.1663], ["O", 0.0737, 0.1655, 0.6639], ["O", 0.2597, 0.547, 0.8704], ["Hf", 0.1949, 0.0092, 0.6511], ["O", 0.8709, 0.8228, 0.5334], ["O", 0.1601, 0.3321, 0.8226], ["O", 0.2531, 0.9699, 0.2163], ["In", 0.6439, 0.0735, 0.7477], ["O", 0.9926, 0.0526, 0.2815], ["O", 0.139, 0.506, 0.2253], ["O", 0.1682, 0.7672, 0.9237], ["O", 0.774, 0.9352, 0.3272], ["O", 0.1394, 0.634, 0.693], ["O", 0.3964, 0.265, 0.3701], ["Hf", 0.7478, 0.4593, 0.2267], ["Hf", 0.0145, 0.8552, 0.9113], ["In", 0.4004, 0.0974, 0.9436], ["O", 0.4632, 0.9462, 0.4651], ["Hf", 0.8042, 0.8453, 0.702], ["Hf", 0.513, 0.5956, 0.1787], ["O", 0.9387, 0.3292, 0.3325], ["Hf", 0.3342, 0.8318, 0.1457], ["Hf", 0.1175, 0.1568, 0.8774], ["O", 0.8263, 0.8389, 0.8873], ["O", 0.7339, 0.8282, 0.0991], ["O", 0.8178, 0.0279, 0.7016], ["O", 0.0794, 0.4877, 0.014], ["Hf", 0.0317, 0.7353, 0.5749], ["O", 0.5698, 0.9741, 0.161], ["O", 0.8604, 0.1287, 0.5002], ["O", 0.6788, 0.2316, 0.0129], ["O", 0.4798, 0.7784, 0.2423], ["Hf", 0.5943, 0.9056, 0.3339], ["Hf", 0.575, 0.6214, 0.7749], ["O", 0.0147, 0.9772, 0.0514], ["In", 0.2143, 0.2799, 0.578], ["O", 0.9192, 0.6028, 0.855], ["O", 0.7021, 0.6019, 0.1236], ["O", 0.3176, 0.3825, 0.0283], ["Hf", 0.773, 0.2735, 0.4345], ["Hf", 0.1304, 0.0887, 0.1695], ["O", 0.504, 0.1376, 0.6483], ["Hf", 0.5481, 0.3198, 0.6761], ["Hf", 0.0264, 0.3772, 0.1761], ["Hf", 0.3549, 0.3156, 0.2072], ["In", 0.6006, 0.383, 0.9556], ["O", 0.623, 0.7232, 0.9212], ["Hf", 0.9711, 0.4766, 0.448], ["O", 0.1122, 0.4063, 0.5141], ["O", 0.9164, 0.5404, 0.2456], ["Hf", 0.8956, 0.2023, 0.6854], ["Hf", 0.4649, 0.1376, 0.4712], ["Hf", 0.6476, 0.6019, 0.4945], ["O", 0.0324, 0.2261, 0.0617], ["Hf", 0.0379, 0.6744, 0.2361], ["O", 0.3663, 0.3518, 0.66], ["O", 0.0571, 0.642, 0.4182], ["O", 0.7731, 0.4737, 0.4155], ["O", 0.0991, 0.9847, 0.8151], ["O", 0.8637, 0.3515, 0.5771], ["O", 0.6218, 0.7771, 0.4635], ["O", 0.3956, 0.662, 0.0543], ["O", 0.2792, 0.1194, 0.7861], ["O", 0.2274, 0.115, 0.0126], ["O", 0.491, 0.4706, 0.8206], ["O", 0.9417, 0.3806, 0.7835], ["O", 0.0805, 0.9205, 0.5313], ["O", 0.3656, 0.4996, 0.2197], ["O", 0.7039, 0.2834, 0.2679], ["Hf", 0.8554, 0.2078, 0.0172], ["O", 0.1966, 0.7176, 0.1617], ["O", 0.4982, 0.6407, 0.593], ["O", 0.8545, 0.3749, 0.0952], ["O", 0.7126, 0.5166, 0.8772], ["O", 0.648, 0.475, 0.6413], ["O", 0.5837, 0.0296, 0.9121], ["O", 0.5693, 0.425, 0.1316], ["O", 0.9823, 0.8071, 0.7336], ["O", 0.9481, 0.7452, 0.0744], ["O", 0.2825, 0.1137, 0.5305], ["O", 0.5931, 0.0917, 0.3502], ["O", 0.4768, 0.2581, 0.864], ["O", 0.2944, 0.8553, 0.6556], ["O", 0.4413, 0.7411, 0.7806], ["Hf", 0.8198, 0.4952, 0.7196], ["Hf", 0.7927, 0.6752, 0.9824], ["O", 0.7287, 0.6744, 0.6867], ["O", 0.1841, 0.258, 0.2256], ["O", 0.7959, 0.0781, 0.1228], ["O", 0.4528, 0.1884, 0.1201], ["Hf", 0.3329, 0.374, 0.8465], ["O", 0.9282, 0.1597, 0.8627], ["Hf", 0.0687, 0.5009, 0.8386], ["Hf", 0.6213, 0.1487, 0.1712], ["Hf", 0.2651, 0.7167, 0.79], ["Hf", 0.2491, 0.5505, 0.0783], ["O", 0.4034, 0.9059, 0.9993], ["O", 0.616, 0.8916, 0.6887], ["O", 0.9735, 0.8288, 0.2979], ["O", 0.5868, 0.5577, 0.3368], ["Hf", 0.4805, 0.8228, 0.6001], ["O", 0.7106, 0.255, 0.7463], ["O", 0.6064, 0.2761, 0.5078], ["Hf", 0.9285, 0.9699, 0.4292], ["Hf", 0.5878, 0.8815, 0.0035], ["O", 0.9214, 0.5811, 0.5948]]}, "structure_after_r2scan": {"lattice_angstrom": [[11.247, -0.093, 0.345], [-0.093, 11.126, -0.223], [0.345, -0.223, 11.084]], "sites_fractional": [["Hf", 0.8727, 0.917, 0.1751], ["O", 0.0746, 0.1638, 0.6597], ["O", 0.2622, 0.5507, 0.8681], ["Hf", 0.202, 0.0104, 0.6448], ["O", 0.8756, 0.8225, 0.5406], ["O", 0.1604, 0.3359, 0.8143], ["O", 0.2446, 0.9687, 0.2163], ["In", 0.645, 0.0839, 0.7473], ["O", 0.9838, 0.0574, 0.2788], ["O", 0.1291, 0.507, 0.2317], ["O", 0.1629, 0.7837, 0.9203], ["O", 0.7846, 0.926, 0.3464], ["O", 0.1406, 0.64, 0.6961], ["O", 0.4547, 0.2315, 0.3179], ["Hf", 0.7417, 0.4587, 0.2285], ["Hf", 0.0065, 0.8604, 0.9113], ["In", 0.396, 0.0859, 0.9337], ["O", 0.4717, 0.9424, 0.4615], ["Hf", 0.7987, 0.8515, 0.7095], ["Hf", 0.5086, 0.592, 0.1798], ["O", 0.9421, 0.3328, 0.3269], ["Hf", 0.3411, 0.8328, 0.1519], ["Hf", 0.1126, 0.1586, 0.8797], ["O", 0.8036, 0.85, 0.9049], ["O", 0.7133, 0.8278, 0.1398], ["O", 0.8211, 0.0354, 0.7095], ["O", 0.079, 0.4975, 0.0135], ["Hf", 0.0345, 0.7365, 0.579], ["O", 0.5375, 0.978, 0.173], ["O", 0.8643, 0.1305, 0.5038], ["O", 0.684, 0.217, 0.0158], ["O", 0.4749, 0.7674, 0.2497], ["Hf", 0.6092, 0.8961, 0.323], ["Hf", 0.5702, 0.6255, 0.7839], ["O", 0.9862, 0.9989, 0.0405], ["In", 0.2139, 0.2845, 0.594], ["O", 0.9192, 0.6075, 0.8642], ["O", 0.6929, 0.5924, 0.1224], ["O", 0.3049, 0.375, 0.0266], ["Hf", 0.7802, 0.2673, 0.4282], ["Hf", 0.1341, 0.0932, 0.1729], ["O", 0.5148, 0.1364, 0.6412], ["Hf", 0.5516, 0.3246, 0.6733], ["Hf", 0.0154, 0.3875, 0.1617], ["Hf", 0.3639, 0.3137, 0.1939], ["In", 0.6108, 0.3643, 0.9486], ["O", 0.6129, 0.7226, 0.9401], ["Hf", 0.9834, 0.4718, 0.4511], ["O", 0.1192, 0.4056, 0.5161], ["O", 0.9066, 0.5466, 0.2203], ["Hf", 0.8999, 0.2104, 0.6859], ["Hf", 0.4777, 0.1301, 0.4659], ["Hf", 0.6449, 0.5945, 0.4891], ["O", 0.0382, 0.2285, 0.0631], ["Hf", 0.0322, 0.6772, 0.2318], ["O", 0.374, 0.3545, 0.6541], ["O", 0.0492, 0.6459, 0.4136], ["O", 0.7795, 0.4801, 0.4124], ["O", 0.0957, 0.9884, 0.8072], ["O", 0.8651, 0.3547, 0.5709], ["O", 0.6224, 0.7677, 0.4558], ["O", 0.3979, 0.6524, 0.0566], ["O", 0.2789, 0.1292, 0.781], ["O", 0.2184, 0.0972, 0.0044], ["O", 0.4924, 0.4692, 0.8255], ["O", 0.9463, 0.3881, 0.7725], ["O", 0.0877, 0.9179, 0.5319], ["O", 0.3574, 0.4977, 0.2238], ["O", 0.71, 0.2829, 0.266], ["Hf", 0.8557, 0.1851, 0.0346], ["O", 0.1951, 0.7192, 0.1566], ["O", 0.4993, 0.6373, 0.6], ["O", 0.8512, 0.3642, 0.0909], ["O", 0.7094, 0.5174, 0.8809], ["O", 0.6515, 0.4805, 0.6412], ["O", 0.5791, 0.0253, 0.9062], ["O", 0.5562, 0.4088, 0.1285], ["O", 0.9699, 0.8083, 0.7407], ["O", 0.9376, 0.7578, 0.0728], ["O", 0.2921, 0.1218, 0.5235], ["O", 0.623, 0.0819, 0.3572], ["O", 0.478, 0.255, 0.8533], ["O", 0.299, 0.8568, 0.6552], ["O", 0.4449, 0.7527, 0.7839], ["Hf", 0.8182, 0.4967, 0.7199], ["Hf", 0.7839, 0.6746, 0.9864], ["O", 0.7301, 0.6788, 0.7038], ["O", 0.2011, 0.2484, 0.2339], ["O", 0.7672, 0.0615, 0.1355], ["O", 0.4475, 0.1845, 0.0898], ["Hf", 0.3349, 0.3723, 0.8454], ["O", 0.9263, 0.1739, 0.8661], ["Hf", 0.0696, 0.5075, 0.8353], ["Hf", 0.597, 0.1576, 0.1844], ["Hf", 0.2691, 0.7212, 0.7918], ["Hf", 0.2497, 0.5488, 0.084], ["O", 0.4104, 0.8958, 0.0001], ["O", 0.6208, 0.8978, 0.6792], ["O", 0.9828, 0.8361, 0.2959], ["O", 0.5835, 0.5411, 0.3351], ["Hf", 0.4877, 0.8219, 0.5974], ["O", 0.7119, 0.2707, 0.7493], ["O", 0.6102, 0.2822, 0.5015], ["Hf", 0.935, 0.9675, 0.4352], ["Hf", 0.5992, 0.892, 0.0129], ["O", 0.9281, 0.5826, 0.6005]]}, "run_times": ["r²SCAN and HSE06 on the channel's crystal in our DFT code (8 atoms): 26 s on 16 vCPUs (Intel Xeon).", "melt, quench and vibrations of the glass with PET-MAD, 6 runs (106 atoms): 1,585 to 1,782 s each on 4 vCPUs (AMD EPYC, Intel Xeon).", "r²SCAN relaxation of the glass in our DFT code, 6 runs (106 atoms): 212 to 595 s each on 16 vCPUs (AMD EPYC).", "levels of the glass in our DFT code, once with HSE06 and twice with dielectric-dependent PBE0, 6 runs (106 atoms): 540 to 1,050 s each on 16 vCPUs (AMD EPYC).", "melt and quench of the insulator on the channel with PET-MAD, 10 runs (216 atoms): 1,036 to 1,395 s each on 16 vCPUs (AMD EPYC).", "r²SCAN relaxation of the stack in our DFT code, 10 runs (216 atoms): 170 to 409 s each on 16 vCPUs (AMD EPYC, Intel Xeon)."]}